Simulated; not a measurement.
{"formula": "Nb3Fe8Ir", "space_group": "R3m", "property": "a calculation that gave no result", "of": {"calculation": "magnetocrystalline anisotropy", "settings": {"functional": "r2SCAN", "self-consistent": false}}, "method": {"name": "magnetocrystalline anisotropy, for the crystal as relaxed in r²SCAN", "program": "dft"}, "notes": ["The remaining notes are on the crystal's structure and ground state.", "r²SCAN puts the magnetic metals Cr, Fe and Co too low in energy beside many of their compounds, so one that has been made can seem unstable, most of all where that element is among its competing phases.", "r²SCAN can give a metal moments that are too large, or that the real one lacks, and can choose the wrong order."], "structure": {"cell": {"a": 4.824, "c": 23.741}, "sites": [["Nb", "3a", 0, 0, 0], ["Nb", "3a", 0, 0, 0.128], ["Nb", "3a", 0, 0, 0.5092], ["Fe", "3a", 0, 0, 0.3164], ["Fe", "3a", 0, 0, 0.8161], ["Fe", "9b", 0.166, 0.834, 0.3997], ["Fe", "9b", 0.1671, 0.8329, 0.8999], ["Ir", "3a", 0, 0, 0.6306]], "relaxed_in": "r²SCAN", "starting_structure": "a calculated one from the Open Quantum Materials Database"}, "ground_state": {"method": "r²SCAN", "program": "dft", "energy_above_hull_meV_per_atom": 83, "magnetic_order": "ferrimagnetic"}, "notes_on_the_results": {"notes": ["The anisotropy is not settled, since the finest k-mesh gives K = −2.15 MJ/m³, but only to within about 1.19. Spin–orbit coupling is added to the collinear state by second variation. In r²SCAN the spin moments within atomic spheres are Nb1 −0.57, Nb2 −0.35, Nb3 −0.37, Fe1 2.61, Fe2 2.57, Fe3 2.50, Fe4 2.51, Ir 0.58 μB. The net spin moment gives μ₀M = 1.32 T. The magnetic atoms are taken to be those of Fe1, Fe2, Fe3 and Fe4. The finest k-mesh has 6,912 points, with 96 empty bands and a smearing of 0.1 eV."]}, "run_times": {"this_calculation": ["r²SCAN single point with force-theorem magnetic anisotropy, 3 runs (12 atoms, 256 k-points, spin-polarised): from 60 s to 7.1 min (6,912-point k-mesh for the non-self-consistent bands) on 16 vCPUs (AMD EPYC), summing to 11 min.", "pymatgen, Ewald sums of magnetic dipoles: 1 s on 4 vCPUs (AMD EPYC).", "Together these used 2.9 vCPU-hours."]}}